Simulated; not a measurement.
{"formula": "Tl2BiP2S7", "space_group": "C2/c", "property": "relaxed structure and ground state", "method": {"name": "rev-vdW-DF2", "program": "VASP 6.6.1", "in_general": "The crystal is relaxed with density functional theory in VASP, a plane-wave PAW code, using rev-vdW-DF2, a nonlocal van der Waals functional, with spin. DFT starts from a learned potential's guess (PET-MAD or PET-OMat) where that lies near the starting structure, and from the starting structure too where the guess goes far. A few collinear magnetic orders are tried wherever a moment survives, and the relaxation keeps the starting symmetry unless such an order lowers it. All this is at 0 K, for perfectly ordered crystals, without zero-point energy, spin–orbit coupling or a Hubbard U. VASP gives the energies, forces and stresses, and our own optimiser moves the atoms and the cell, with the stress corrected for the finite cutoff.", "caveats": ["Spin–orbit coupling, which is left out, may narrow this gap. In our tests on 266 insulators with bismuth, pooled over methods from PBE and r²SCAN to hybrids and G₀W₀, it took 0.45 eV off the gap in the median, and up to 1.7."]}, "values": {"volume_Å3_per_atom": 25.62, "density_g_per_cm3": 4.88, "formation_energy_eV_per_atom": -0.408, "band_gap_eV": 1.92, "least_direct_gap_eV": 1.99, "magnetic_order": "none"}, "structure": {"cell": {"a": 23.133, "b": 6.705, "c": 18.491, "beta": 120.97}, "sites": [["Tl", "8f", 0.0085, 0.0311, 0.3808], ["Tl", "8f", 0.1801, 0.4916, 0.5254], ["Bi", "8f", 0.1615, 0.4494, 0.7443], ["P", "8f", 0.0491, 0.4738, 0.8111], ["P", "8f", 0.1629, 0.0112, 0.1349], ["S", "8f", 0.0253, 0.4765, 0.901], ["S", "8f", 0.0981, 0.2185, 0.8095], ["S", "8f", 0.0981, 0.2266, 0.5838], ["S", "8f", 0.1017, 0.2825, 0.3086], ["S", "8f", 0.1046, 0.2626, 0.1005], ["S", "8f", 0.2182, 0.0283, 0.7654], ["S", "8f", 0.2289, 0.0171, 0.0905]], "relaxed_in": "rev-vdW-DF2", "starting_structure": "a measured one from the Crystallography Open Database", "before_relaxation": {"space_group": "C2/c", "cell": {"a": 22.964, "b": 6.694, "c": 18.472, "beta": 121.2}, "sites": [["Tl", "8f", 0.011, 0.0234, 0.3864], ["Tl", "8f", 0.1819, 0.4988, 0.5269], ["Bi", "8f", 0.1605, 0.4558, 0.7454], ["P", "8f", 0.0488, 0.4824, 0.8112], ["P", "8f", 0.1624, 0.0021, 0.1348], ["S", "8f", 0.0242, 0.4837, 0.8996], ["S", "8f", 0.0985, 0.2295, 0.8104], ["S", "8f", 0.0986, 0.2356, 0.5827], ["S", "8f", 0.1015, 0.2754, 0.3088], ["S", "8f", 0.1048, 0.252, 0.0982], ["S", "8f", 0.2168, 0.0349, 0.7642], ["S", "8f", 0.2305, 0.0085, 0.0931]]}}, "measured": ["Measured at 175 K: a = 22.964 Å, b = 6.694 Å, c = 18.472 Å and β = 121.20° (McGuire et al., Chemistry of Materials, 2005; COD 4000519). The relaxed volume is 1.2% larger. In the measured cell, the relaxed fractional coordinates put every atom within 0.11 Å of its measured place."], "notes_on_the_results": {"notes": ["Relaxed Tl₂BiP₂S₇: space group C2/c, 48 atoms in the primitive cell, 25.62 Å³ per atom, 4.88 g/cm³", "Neighbours: Tl1 has 9 S at 3.21 to 3.52 Å [1 more S at 4.00 Å]. Tl2 has 8 S at 3.11 to 3.72 Å [1 more S at 3.94 Å]. Bi has 7 S at 2.80 to 3.05 Å. P1 has 3 S (1 at 2.00, 1 at 2.05 and 1 at 2.06 Å) and 1 P at 2.23 Å. P2 has 4 S at 2.05 to 2.09 Å. S1 has 1 P at 2.00 Å and 3 Tl (1 at 3.11, 1 at 3.32 and 1 at 3.42 Å). S2 and S5 have 1 P at 2.05 to 2.06 Å, 1 Bi at 2.80 to 2.99 Å and 2 Tl at 3.19 to 3.51 Å. S3, S4 and S7 have 1 P at 2.05 to 2.07 Å, 1 Bi at 2.80 to 2.95 Å and 3 Tl at 3.17 to 3.72 Å. S6 has 1 P at 2.09 Å, 2 Bi at 2.93 and 3.05 Å and 1 Tl at 3.35 Å. The shortest Bi–P distance is 3.41 Å and Tl–P 3.55 Å.", "DFT ends in this structure both from the starting structure and from a learned potential's guess.", "Formation energy: −0.408 eV per atom, from hcp Tl (space group P6_3/mmc), rhombohedral Bi (space group R-3m), black P (space group Cmce; measured enthalpies usually start from red P or else from white P, which lies higher) and orthorhombic S₈ (space group Fddd).", "Magnetism: no moments survive from a start with parallel spins.", "Band gap (rev-vdW-DF2): 1.92 eV, indirect, from the zone-boundary point k = (0.5, 0.5, 0) to a point near k = (0.33, 0, −0.5). The least direct gap is 1.99 eV, at a point near k = (0.5, 0, −0.67). Spin–orbit coupling, which is left out, may narrow this gap. In our tests on 266 insulators with bismuth, pooled over methods from PBE and r²SCAN to hybrids and G₀W₀, it took 0.45 eV off the gap in the median, and up to 1.7. Here k is in the reciprocal axes of the conventional cell."]}, "run_times": {"this_calculation": ["The learned potential PET-MAD, first guess at the structure, which DFT may not use (48 atoms): 35 s on 4 vCPUs (AMD EPYC).", "VASP, rev-vdW-DF2 single point, 2 runs (48 atoms, 5 k-points, spin-polarised, light settings): 3.1 to 4.4 min each on 32 vCPUs (AMD EPYC).", "The learned potential PET-OMat, finite-difference Hessian to precondition DFT's relaxation, 3 runs (48 atoms): 13 to 17 s each on 4 vCPUs (Intel Xeon), summing to 47 s.", "VASP, rev-vdW-DF2 relaxation, 3 runs (48 atoms): from 7.7 min (3 k-points, 4 steps) to 22 min (24 k-points, 3 steps) on 32 vCPUs (AMD EPYC), summing to 46 min.", "VASP, rev-vdW-DF2 single point with band energies (48 atoms, 10 k-points, bands at 80 k-points): 39 min on 32 vCPUs (AMD EPYC).", "Together these used 50 vCPU-hours."]}}